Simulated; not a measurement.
{"formula": "KTi2Cl6", "space_group": "C2/m", "property": "Bader charges", "method": {"name": "r²SCAN+U+rVV10 (U = 1.4 eV on Ti), with Bader's analysis of the density", "program": "our DFT code", "known_error": "In our tests on over 100 crystals, our DFT code's and VASP's mean charges of an element differed by 0.01 e in the median, and by about 0.3 e at most, in perchlorates, where our DFT code's match a calculation with all the electrons."}, "notes": ["A Bader charge is not an oxidation state: in a salt it's usually smaller, and in an alloy it also counts how the atoms share the space.", "Our own script averages the atoms' charges, and gives any maximum of the density on a bond between two like atoms of a non-metal or metalloid to those atoms.", "The remaining notes are on the crystal's structure and ground state.", "In our tests on five chlorides and bromides, the gap in r²SCAN with a U was up to 1.5 eV too narrow.", "r²SCAN+U+rVV10 can choose the wrong magnetic order, or give one to a crystal that really has none.", "A U can give moments to a compound with one d electron that really has none, as it does the metal SrVO₃, and VO₂, whose ions really pair.", "With a U, an order of the d orbitals can distort a crystal far more than it really does."], "caution": "The crystal's structure or ground state is in some doubt; see the notes after the results.", "structure": {"cell": {"a": 6.406, "b": 10.778, "c": 7.021, "beta": 90.55}, "sites": [["K", "2a", 0, 0, 0], ["Ti", "4h", 0, 0.341, 0.5], ["Cl", "4i", 0.369, 0, 0.7194], ["Cl", "8j", 0.1727, 0.176, 0.305]], "relaxed_in": "r²SCAN+U+rVV10 (U = 1.4 eV on Ti)", "starting_structure": "a calculated one from the Alexandria database"}, "values": {"mean_charges_e": {"K": 0.88, "Ti": 1.76, "Cl": -0.73}, "mean_basin_volumes_Å3": {"K": 21.6, "Ti": 10.4, "Cl": 31.2}}, "ground_state": {"method": "r²SCAN+U+rVV10", "program": "our DFT code", "energy_above_hull_meV_per_atom": 7, "magnetic_order": "ferromagnetic", "kind_of_order_is_decided_in_this_method": false}, "notes_on_the_results": {"notes": ["The basins leave out 5% of the cell, where the density is under 0.001 electrons per bohr³.", "The remaining notes are on the crystal's structure and ground state.", "The crystal's relaxation began in space group P-31m with 9 atoms in the primitive cell, and didn't keep that symmetry.", "The magnetic order is undecided, since the lowest states are too close to rank with confidence."]}, "run_times": {"this_property": ["Our DFT code, r²SCAN+U+rVV10 single point with Bader charges (9 atoms, 192 k-points, spin-polarised): 30 s on 16 vCPUs (Intel Xeon)."]}}